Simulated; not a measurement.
{"formula": "Y3Rh8Cu", "space_group": "R3m", "property": "electric field gradients and quadrupole couplings", "method": {"name": "r²SCAN", "program": "dft", "known_error": "In our tests on 74 crystals, 83 quadrupole couplings of various elements lay typically 10% from the measured ones, and within 25% four times in five, though small ones can be far off."}, "notes": ["The gradients are for atoms at rest. Vzz is the tensor's principal value of largest size. A coupling is the size of eQVzz/h, for the isotope's tabulated quadrupole moment Q (Stone, IAEA, INDC(NDS)-0833, 2021). A site's number counts its element's sites in the structure's order."], "caution": "Some of these results are doubtful; see the notes after them.", "structure": {"cell": {"a": 5.246, "c": 25.623}, "sites": [["Y", "3a", 0, 0, 0], ["Y", "3a", 0, 0, 0.1302], ["Y", "3a", 0, 0, 0.5168], ["Rh", "3a", 0, 0, 0.3176], ["Rh", "3a", 0, 0, 0.8179], ["Rh", "9b", 0.1669, 0.8331, 0.4006], ["Rh", "9b", 0.167, 0.833, 0.9022], ["Cu", "3a", 0, 0, 0.6434]], "relaxed_in": "r²SCAN", "starting_structure": "a calculated one from the Alexandria database"}, "values": {"sites": {"Y1": {"Vzz_1e21_V_per_m2": 2.16, "asymmetry": 0.0}, "Y2": {"Vzz_1e21_V_per_m2": 0.37, "asymmetry": 0.0}, "Y3": {"Vzz_1e21_V_per_m2": 2.86, "asymmetry": 0.0}, "Rh1": {"Vzz_1e21_V_per_m2": 0.53, "asymmetry": 0.0}, "Rh2": {"Vzz_1e21_V_per_m2": -3.17, "asymmetry": 0.0}, "Rh3": {"Vzz_1e21_V_per_m2": -2.77, "asymmetry": 0.84}, "Rh4": {"Vzz_1e21_V_per_m2": -4.04, "asymmetry": 0.33}, "Cu": {"Vzz_1e21_V_per_m2": -0.32, "asymmetry": 0.0, "Vzz_axis": "along c", "isotope": "63Cu", "quadrupole_coupling_size_MHz": 1.71, "highest_NQR_line_MHz": 0.854}}}, "ground_state": {"method": "r²SCAN", "program": "dft", "energy_above_hull_meV_per_atom": 58, "magnetic_order": "none"}, "notes_on_the_results": {"notes": ["By Löwdin's projections, Cu's d orbitals hold 9.79 electrons, and dxy + dx²−y² − (dxz + dyz)/2 − dz² is +0.02, with z along the axis of Vzz. These counts move charge from anions to cations, so they compare only between sites with like neighbours, and to about 0.03 electron. A positive imbalance makes Vzz more positive, but uneven p orbitals, which aren't counted, often outweigh it.", "At Y1, Y2, Y3, Rh1, Rh2, Rh3 and Rh4, a coarser mesh of k-points may change the gradient by up to a quarter, or by 0.04 × 10²¹ V/m² where it is small.", "Where the asymmetry is near 1, Vzz's sign and axis say little."]}, "run_times": {"this_property": ["r²SCAN single point with electric field gradients (12 atoms, 864 k-points): 15 s on 16 vCPUs (AMD EPYC).", "r²SCAN single point with electric field gradients (12 atoms, 500 k-points): 69 s on 4 vCPUs (Intel Xeon).", "r²SCAN single point (12 atoms, 500 k-points): 80 s on 4 vCPUs (Intel Xeon).", "Together these used 14 vCPU-minutes."]}}